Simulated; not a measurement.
{"formula": "Ba2Pd(AsO4)2", "space_group": "C2/m", "property": "effective masses", "method": {"name": "r²SCAN without spin–orbit coupling or phonons, as the bare bands' conductivity masses, averaged over each edge's carriers at 300 K", "program": "The DFT code and BoltzTraP2 26.3.1"}, "notes": ["A carrier's mass is the harmonic mean over directions.", "The distance to the next band is the least at one k-point, among the states within 0.1 eV of the edge.", "Values are capped at 50 mₑ. A heavier mass is only rough, and the interpolation's noise can make it far too light.", "Coordinates of k are in the reciprocal axes of the conventional cell.", "The remaining notes are on the crystal's structure and ground state.", "In our tests on compounds of Rh, Ir, Pd, Pt or Au with oxygen or a halogen, the gap in r²SCAN was typically 30 to 50% narrower than HSE06's, which may itself be too wide."], "caution": "Some of these results are doubtful; see the notes after them.", "values": {"electron_mass_mₑ": 2.3, "electron_masses_by_direction_mₑ": {"along b": 0.81, "along c": 24, "normal to the bc plane": "over 50"}, "electron_density_of_states_mass_mₑ": 7.5, "effective_density_of_conduction_states_at_300_K_per_cm3": 5.2e+20, "conduction_bottom_at": "zone-boundary point k = (0.5, 0.5, 0)", "distance_to_the_next_conduction_band_eV": 2.57, "hole_mass_mₑ": 6.3, "hole_masses_by_direction_mₑ": {"along b": 2.2, "at 5° from a": "over 50", "at 5° from the normal to the ab plane": "over 50"}, "hole_density_of_states_mass_mₑ": 12, "effective_density_of_valence_states_at_300_K_per_cm3": 1.1e+21, "valence_top_at": "zone-boundary point k = (0.5, 0.5, 0)", "distance_to_the_next_valence_band_eV": 0.17}, "structure": {"cell": {"a": 12.477, "b": 5.365, "c": 7.104, "beta": 106.21}, "sites": [["Ba", "4i", 0.3284, 0, 0.2849], ["Pd", "2a", 0, 0, 0], ["As", "4i", 0.3644, 0, 0.7946], ["O", "4i", 0.2336, 0, 0.6441], ["O", "4i", 0.4567, 0, 0.6657], ["O", "8j", 0.1268, 0.2488, 0.0512]], "relaxed_in": "r²SCAN", "starting_structure": "a calculated one, made by putting other elements into a structure from the Materials Project or the Crystallography Open Database and relaxing it with the learned potential PET-OMat"}, "ground_state": {"method": "r²SCAN", "program": "dft", "energy_above_hull_meV_per_atom": 13, "magnetic_order": "none"}, "notes_on_the_results": {"notes": ["Electrons, whose edge lies at the zone-boundary point k = (0.5, 0.5, 0): 0.81 mₑ along b, 23.9 along c and 260 normal to the bc plane, with a harmonic mean of 2.35. Their density-of-states mass, with all bands and valleys, is 7.51 mₑ. At the edge's own wavevector, the next band lies 3.17 eV higher. Among the states within 0.1 eV of the edge, that vertical distance falls to about 2.57 eV.", "Holes, whose edge lies at the zone-boundary point k = (0.5, 0.5, 0): 2.18 mₑ along b, 69 at 5° from a and 230 at 5° from the normal to the ab plane, with a harmonic mean of 6.27. Their density-of-states mass, with all bands and valleys, is 12.4 mₑ. At the edge's own wavevector, the next band lies 0.26 eV lower. Among the states within 0.1 eV of the edge, that vertical distance falls to about 0.17 eV.", "The gap of these bands, 2.00 eV, is well under HSE06's with spin–orbit coupling, 3.65, so their edges may be other states than the real ones, or have other shapes."], "on_the_method": {"known_error": "We have no test on bands as narrow as its holes', whose masses depend strongly on the functional, and whose real carriers often hop as small polarons."}}, "run_times": {"this_property": ["r²SCAN single point with band energies, 5 runs (13 atoms, 48 k-points): from 8 s (bands at 72 k-points) to 22 s (bands at 266 k-points) on 16 vCPUs (AMD EPYC), summing to 82 s.", "BoltzTraP2, band interpolation and Boltzmann transport (13 atoms, 4 bands, 592 irreducible k-points): 6 s on 4 vCPUs (AMD EPYC).", "Together these used 22 vCPU-minutes."]}}